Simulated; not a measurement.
{"formula": "Sc3Rh2Ge3", "space_group": "Cmcm", "property": "optical response and colour of a metal", "method": {"name": "r²SCAN", "program": "dft", "known_error": "In our tests on 21 metals, its reflectance near 633 nm missed the measured one by 4 percentage points in the median, but by 19 to 28 in copper, TiN and AuAl₂, and in an earlier test by 38 in VN."}, "notes": ["The spectrum is that of independent particles, without local fields or spin–orbit coupling. The free electrons' damping isn't calculated, but taken as 0.1 eV. The transitions between bands are smeared by 0.1 eV, and their lifetimes, which would smooth peaks and dips, are left out.", "A reflectance is a flat surface's at normal incidence, and the colour is that of its mirror reflection in daylight. They and ε are means over polarisations. The film is free-standing and has that mean ε, and the sunlight is AM1.5G. The sphere is far smaller than the wavelength, and a value for a range is a mean over photon energy.", "The lowest plasmon is taken as the first energy at which ε₁ rises through zero with an ε₂ under 2, or under 5 if that zero is sharp. The strongest peak of energy loss can lie far higher. Over 8 eV ε₁ often grazes zero, so the plasmon can be many eV wide, and another zero could have counted. Its energy hasn't been tested against measurement."], "values": {"unscreened_plasma_energy_of_free_electrons_eV": 2.42, "least_unscreened_plasma_energy_over_polarisations_eV": 1.93, "polarisation_of_plasmon_and_onset": "along a", "lowest_plasmon_eV": 17.25, "interband_onset_eV": null, "reflectance_percent": {"450 nm": 46, "550 nm": 45, "633 nm": 50, "650 nm": 50}, "permittivity_at_633_nm": {"ε1": 2.6, "ε2": 18}, "interband_ε2": {"0.5 eV": 42, "0.75 eV": 34, "1 eV": 29, "1.25 eV": 24, "1.5 eV": 23, "2 eV": 17, "3 eV": 13, "5 eV": 9.1}, "colour_CIELAB": {"L*": 73, "a*": 3, "b*": 0, "C*": 3}, "sunlight_absorbed_by_an_opaque_piece_percent": 49, "daylight_through_a_10_nm_film_percent": 29, "width_of_hyperbolic_range_eV": 0.0, "absorption_of_a_small_sphere_in_water_um2_per_um3": {"400 to 700 nm": 14, "700 to 1350 nm": 5.3}, "mean_interband_ε2_from_800_to_2500_nm": 30}, "structure": {"cell": {"a": 4.083, "b": 10.357, "c": 13.265}, "sites": [["Sc", "4c", 0, 0.1576, 0.25], ["Sc", "8f", 0, 0.4224, 0.1123], ["Rh", "8f", 0, 0.2812, 0.5888], ["Ge", "4c", 0, 0.8552, 0.25], ["Ge", "8f", 0, 0.1078, 0.044]], "relaxed_in": "r²SCAN", "starting_structure": "a guess, made by putting other elements into a structure that a learned potential had relaxed, and scaling its cell"}, "ground_state": {"method": "r²SCAN", "program": "dft", "energy_above_hull_meV_per_atom": 30, "magnetic_order": "none"}, "notes_on_the_results": {"notes": ["The free electrons' plasma energy is 2.42 eV (3.0 along a, 2.3 along b and 1.9 along c). The plasmon is given for light polarised along a, where the crystal conducts best. That polarisation's ε₁ first rises through zero at 0.35 eV, but with an ε₂ of 71 that is too damped to count as a plasmon. The lowest zero that is sharp, or has little loss, is the plasmon at 17.25 eV.", "For light polarised along a, the ε₂ of the transitions between bands is already over 1 at 0.3 eV, the lowest energy that is looked at, so no onset is given. A clear window, in which it stays under 1 just above the plasmon, is looked for only where the plasmon lies under 5 eV.", "At 633 nm, depending on the polarisation, it reflects 52% along a, 48% along b and 49% along c, a contrast of 3 points by the unrounded values.", "The absorption of a small sphere of it in water has no strong, clear peak between 0.5 and 5 eV, but rises to 52 μm² per μm³ by 5 eV. The sphere's plasmon needs ε₁ near −3.5 and a small ε₂.", "From 3.75 eV to 5.68 eV, ε₁ is negative for one polarisation and positive for another, and that is the widest of several such stretches. But to count as hyperbolic it has to be larger in size than ε₂ in both, and no such range is 0.05 eV wide. Within that stretch it comes nearest at 4.05 eV, where ε is 1.6 + 11i along a, −0.98 + 11i along b and −1.6 + 11i along c."]}, "run_times": {"this_property": ["r²SCAN single point with independent-particle optics (16 atoms, 288 k-points, 144-point k-mesh for the optics, 244 bands, k·p interpolation between the k-points): 56 s on 16 vCPUs (AMD EPYC)."]}}